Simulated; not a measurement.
{"formula": "MgMnRh4Ga2", "space_group": "P4/mmm", "property": "orbital make-up of the electronic states", "method": {"name": "r²SCAN, with Löwdin's projections of the states", "program": "our DFT code", "known_error": "In our tests on 61 crystals, our DFT code and VASP agreed within 0.05 eV on a centre and 1 point on a share nine times in ten, but another choice of orbitals often changes a share by 10 to 60% of itself, and typically moves a centre by 0.1 eV, or by 0.3 for an early metal's d and 0.7 for a metal's p."}, "notes": ["Our DFT code projects the states on free atoms' orbitals, made orthogonal by Löwdin's method, and our own script averages over energy, so counts and shares are approximate.", "A shell's centre is the mean energy of the middle 80% of its filled states, over all its element's atoms, and its marks are the means around their 10% and 90% points. Its count includes its share of the bonds, so a formally empty shell has one too.", "Energies are from the Fermi level, and states are counted down to −12 eV, or −17 for Ga 4s and Ga 4p. A shell may have gaps between its marks, so its centre is a mean and needn't be a level. Weight in a distant band can pull a mark far out, and the centre too.", "Densities of states are of both spins, and are converged to about 5%, except beside narrow peaks and in dips. Those at the Fermi level are averaged over about 0.1 eV, so beside a steep edge they take in its tail.", "The rest of the states lies in shells that aren't named, such as most elements' outer s, or in no orbital, as between the atoms. Most metals' empty p shells aren't projected on, so their neighbours' counts and shares take in part of that weight.", "The remaining notes are on the crystal's structure and ground state.", "r²SCAN can give a metal moments that are too large, or that the real one lacks, and can choose the wrong order."], "values": {"filled_shells": {"Mn 3d": {"electrons_per_atom": 5.5, "centre_eV": -2.87, "lower_mark_eV": -4.6, "upper_mark_eV": -1.0}, "Rh 4d": {"electrons_per_atom": 8.5, "centre_eV": -2.55, "lower_mark_eV": -4.6, "upper_mark_eV": -1.0}, "Ga 4s": {"electrons_per_atom": 1.2, "centre_eV": -7.28, "lower_mark_eV": -8.7, "upper_mark_eV": -2.5}, "Ga 4p": {"electrons_per_atom": 2.3, "centre_eV": -3.76, "lower_mark_eV": -5.7, "upper_mark_eV": -1.1}}, "states_at_the_fermi_level_per_eV_per_atom": 0.41, "mean_states_per_eV_per_atom_in_ranges_from_the_fermi_level": {"−1.5 to 0 eV": 0.81, "−0.3 to 0 eV": 0.46, "0 to 0.3 eV": 0.32, "0 to 1.5 eV": 0.35}, "shares_at_the_fermi_level_percent": {"Rh 4d": 71, "Mn 3d": 12, "Ga 4p": 9, "Ga 4s": 2, "the rest": 6}, "states_at_the_fermi_level_per_eV_per_atom_of_its_element": {"Mn 3d": 0.38, "Rh 4d": 0.58, "Ga 4s": 0.033, "Ga 4p": 0.15}}, "structure": {"cell": {"a": 4.267, "c": 6.04}, "sites": [["Mg", "1a", 0, 0, 0], ["Mn", "1d", 0.5, 0.5, 0.5], ["Rh", "4i", 0, 0.5, 0.2538], ["Ga", "1b", 0, 0, 0.5], ["Ga", "1c", 0.5, 0.5, 0]], "relaxed_in": "r²SCAN", "starting_structure": "a calculated one from the Open Quantum Materials Database"}, "ground_state": {"method": "r²SCAN", "program": "our DFT code", "energy_above_hull_meV_per_atom": 0, "magnetic_order": "antiferromagnetic"}, "notes_on_the_results": {"notes": ["Within 1.5 eV of the Fermi level the density of states, per eV and atom and averaged over about 0.1 eV, is highest (1.88) at the lower end of that range. Within 1.5 eV of the Fermi level it is lowest (0.19) at +0.60 eV."]}, "run_times": {"this_property": ["Our DFT code, r²SCAN single point with density of states (16 atoms, 200 k-points, 1,600-point k-mesh for the density of states, spin-polarised): 60 s on 16 vCPUs (AMD EPYC)."]}}